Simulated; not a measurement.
{"formula": "Ca3LaPd8", "space_group": "R3m", "property": "optical response and colour of a metal", "method": {"name": "r²SCAN", "program": "our DFT code", "known_error": "In our tests on 21 metals, its reflectance near 633 nm missed the measured one by 4 percentage points in the median, but by 19 to 28 in copper, TiN and AuAl₂, and in an earlier test by 38 in VN."}, "notes": ["The spectrum is that of independent particles, without local fields or spin–orbit coupling. The free electrons' damping isn't calculated, but taken as 0.1 eV. The transitions between bands are smeared by 0.1 eV, and their lifetimes, which would smooth peaks and dips, are left out.", "A reflectance is a flat surface's at normal incidence, and the colour is that of its mirror reflection in daylight. They and ε are means over polarisations. The film is free-standing and has that mean ε, and the sunlight is AM1.5G. The sphere is far smaller than the wavelength, and a value for a range is a mean over photon energy. The dip is the lowest clear local minimum from 390 to 750 nm, and its place is only rough.", "r²SCAN misplaces the f levels of La, so the transitions from or to them are unreliable.", "The lowest plasmon is taken as the first energy at which ε₁ rises through zero with an ε₂ under 2, or under 5 if that zero is sharp. The strongest peak of energy loss can lie far higher. Over 8 eV ε₁ often grazes zero, so the plasmon can be many eV wide, and another zero could have counted. Its energy hasn't been tested against measurement."], "values": {"unscreened_plasma_energy_of_free_electrons_eV": 3.06, "least_unscreened_plasma_energy_over_polarisations_eV": 2.91, "polarisation_of_plasmon_and_onset": "none, as they are those of the mean ε", "lowest_plasmon_eV": 9.12, "interband_onset_eV": null, "reflectance_percent": {"450 nm": 47, "550 nm": 53, "633 nm": 61, "650 nm": 61}, "permittivity_at_633_nm": {"ε1": -6.6, "ε2": 19}, "dip_in_reflectance": {"wavelength_nm": 480, "reflectance_percent": 47}, "interband_ε2": {"0.5 eV": 38, "0.75 eV": 43, "1 eV": 33, "1.25 eV": 28, "1.5 eV": 30, "2 eV": 18, "3 eV": 13, "5 eV": 6.1}, "plasmonic_quality_−ε1/ε2_at_633_nm": 0.35, "colour_CIELAB": {"L*": 78, "a*": 4, "b*": 7, "C*": 8}, "sunlight_absorbed_by_an_opaque_piece_percent": 43, "daylight_through_a_10_nm_film_percent": 30, "width_of_hyperbolic_range_eV": 0.0, "absorption_of_a_small_sphere_in_water_um2_per_um3": {"400 to 700 nm": 18, "700 to 1350 nm": 4.7}, "mean_interband_ε2_from_800_to_2500_nm": 34}, "structure": {"cell": {"a": 5.45, "c": 26.789}, "sites": [["Ca", "3a", 0, 0, 0], ["Ca", "3a", 0, 0, 0.1224], ["Ca", "3a", 0, 0, 0.4927], ["La", "3a", 0, 0, 0.62], ["Pd", "3a", 0, 0, 0.3088], ["Pd", "3a", 0, 0, 0.8084], ["Pd", "9b", 0.1662, 0.8338, 0.8917], ["Pd", "9b", 0.1667, 0.8333, 0.392]], "relaxed_in": "r²SCAN", "starting_structure": "a calculated one from the Alexandria database"}, "ground_state": {"method": "r²SCAN", "program": "our DFT code", "energy_above_hull_meV_per_atom": 4, "magnetic_order": "none"}, "repeats": [{"of": "a metal's optical spectrum", "report": ["Where the record gives no value, any figure that this repeat has for it isn't a value either.", "Optical spectrum by independent particles, in VASP with r²SCAN, on the structure that r²SCAN relaxed in our DFT code, without local fields or spin–orbit coupling. It takes from our DFT code what the highest bands add to ε₁. The free electrons' damping isn't calculated, but taken as 0.1 eV. VASP smears the transitions by 0.24 eV, against 0.1 in our DFT code, so more of the lowest ones' absorption can show at 0.5 eV. VASP's usual k-meshes left some of the spectrum's values unsettled, so they are all from a denser run.", "The free electrons' plasma energy is 3.11 eV (3.2 across c and 3.0 along c). The mean ε₁ first rises through zero at 0.66 eV, but with an ε₂ of 46 that is too damped to count as a plasmon. The lowest zero that is sharp, or has little loss, is the plasmon at 9.06 eV.", "The transitions between bands give a mean ε₂ of 51 at 0.5 eV, 35 at 1 eV, 18 at 2 eV, 12 at 3 eV and 6.2 at 5 eV. It is already over 1 at 0.3 eV, the lowest energy that is looked at, so no onset is given. A clear window, in which it stays under 1 just above the plasmon, is looked for only where the plasmon lies under 5 eV.", "At 633 nm (1.96 eV) the mean ε is −5.8 + 19i, so that −ε₁/ε₂ is 0.30, and a flat surface reflects 60%, as a mean over polarisations. By axis it reflects 59% across c and 61% along c, a contrast of 2 points.", "It reflects 48% at 450 nm, 54% at 550 nm and 60% at 650 nm. In daylight that is a lightness L* of 79, with a* = 3 (red is positive and green negative) and b* = 6 (yellow is positive and blue negative), for a chroma of 7.", "An opaque piece absorbs 42% of sunlight (AM1.5G), and a free film 10 nm thick, with its ε averaged over directions, would pass 29% of daylight.", "A sphere of it in water, far smaller than the wavelength, has a cross-section for absorption, in μm² for each μm³, of 18 from 400 to 700 nm and 4.8 from 700 to 1350 nm, as means over photon energy. It has no strong, clear peak between 0.5 and 5 eV, but rises to 82 by 5 eV. The sphere's plasmon needs ε₁ near −3.5 and a small ε₂.", "From 800 to 2500 nm the transitions between bands give a mean ε₂ of 36. Within that range their ε₂ is 51 at 0.5 eV, 41 at 0.75 eV, 35 at 1 eV, 29 at 1.25 eV and 29 at 1.5 eV.", "Between 0.3 and 8 eV, ε₁ has opposite signs for two polarisations over no range that is 0.05 eV wide, so it isn't hyperbolic.", "These values are from the mean of the spectra on several k-meshes, whose plasma energies are 3.1, 3.1 and 3.1 eV."]}], "notes_on_the_results": {"notes": ["The free electrons' plasma energy is 3.06 eV (3.1 across c and 2.9 along c). The mean ε₁ first rises through zero at 0.60 eV, but with an ε₂ of 38 that is too damped to count as a plasmon. The lowest zero that is sharp, or has little loss, is the plasmon at 9.12 eV.", "The mean ε₂ of the transitions between bands is already over 1 at 0.3 eV, the lowest energy that is looked at, so no onset is given. A clear window, in which it stays under 1 just above the plasmon, is looked for only where the plasmon lies under 5 eV.", "At 633 nm, depending on the polarisation, it reflects 60% across c and 62% along c, a contrast of 2 points.", "The absorption of a small sphere of it in water has no strong, clear peak between 0.5 and 5 eV, but rises to 84 μm² per μm³ by 5 eV. The sphere's plasmon needs ε₁ near −3.5 and a small ε₂.", "From 2.78 eV to 2.89 eV, ε₁ is negative for one polarisation and positive for another. But to count as hyperbolic it has to be larger in size than ε₂ in both, and no such range is 0.05 eV wide. Within that stretch it comes nearest at 2.84 eV, where ε is −1.1 + 13i across c and 0.22 + 12i along c."]}, "run_times": {"this_property": ["Our DFT code, r²SCAN single point with independent-particle optics (12 atoms, 256 k-points, 228 bands, k·p interpolation between the k-points): 3.6 min on 4 vCPUs (AMD EPYC)."]}}